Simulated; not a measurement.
{"material": "amorphous Si₃₄Ge₈Se₅₈", "family": "selector and phase-change alloys", "design": {"base": "Se", "second": "Si", "second_percent": 34, "third": "Ge", "third_percent": 8, "fourth": null, "fourth_percent": 0}, "nominal_atomic_percent": {"Ge": 8.0, "Se": 58.0, "Si": 34.0}, "method": "One cell of this glass, which learned potentials quenched from the melt and DFT then relaxed. One cell's values scatter about the glass's. The melts were cooled under a load, which was chosen to bring six trial glasses near their measured densities. So fast a quench leaves more disorder than a real glass has, and the composition may really crystallise or unmix. VASP then calculated the cells in r²SCAN+rVV10 at one k-point, without spin. A cell counts as relaxed if no force is over 0.15 eV/Å. A learned potential proposes how the ions follow a strain or a field, and directions in which it slides are pinned. That can leave one cell's modulus a fifth too high. The moduli are Voigt's averages, an upper bound. Neighbours are counted within 0.4 Å of the sum of their covalent radii but not across four-membered rings, and their means are over the atoms. The mean bond length averages each kind of bond's median. The formation energy is from the elements' crystals and molecules, whose runs had their own cutoff and k-meshes, with no correction. The electrons' responses are plain r²SCAN's. The spectrum is of independent electrons on a finer mesh, with the empty bands raised by HSE06's shift. Tauc's line is fitted where α is 100,000 to 400,000 per cm. The index is at 1550 nm, from that spectrum alone. The index leaves out the defects' absorption, below the Tauc gap or under 0.25 eV in r²SCAN. A nearly gapless cell's index can be a fifth from the others'.", "check_against_measurements": {"summary": "Against measurements on chalcogenide films and glasses, this method's mean error, and its root-mean-square error in a change, were: density 3% low and 4% (32 cases, and 1 with no value); Young's modulus 14% low and 20% (32 cases); index 7% high and 11% (18 cases); dielectric constant κ 4% high and 24% (8 cases, and 2 with no value); Tauc gap 22% low and 29% (27 cases). Over amorphous materials of all sorts, they were 1% high and 2% for 50 bond lengths, and 1% high and 13% for 53 coordination numbers. Between like materials the Tauc gap did no better than predicting no change. There were too few cases to judge dielectric constant κ. No formation energy or thermal conductivity was compared.", "properties": {"density": {"bar": "met", "least_change_taken_as_resolved": "10%"}, "Young's modulus": {"bar": "missed, with an error in a change of 20%, against a bar of 13% and 44% for predicting no change", "least_change_taken_as_resolved": "22%"}, "refractive index": {"bar": "missed, with an error in a change of 11%, against a bar of 3.5% and 22% for predicting no change", "least_change_taken_as_resolved": "13%"}, "mean bond length": {"bar": "missed, with an error in a change of 2.7% among films, against a bar of 2% and 22% for predicting no change", "least_change_taken_as_resolved": "4%"}, "mean coordination number": {"bar": "missed, with an error in a change of 13% (15% among films), against a bar of 10% and 69% for predicting no change", "least_change_taken_as_resolved": "17%"}}, "failed": {"Tauc gap, between like materials": "an error in a change of 29%, against a bar of 9% and 24% for predicting no change"}}, "atoms_in_the_cell": {"Ge": 8, "Se": 58, "Si": 34}, "density_g_per_cm3": 3.612, "youngs_modulus_gpa": 20.139, "mean_coordination": 2.82, "mean_bond_length_angstrom": 2.343, "formation_energy_ev_per_atom": -0.311, "static_dielectric_constant": 7.958, "refractive_index": 2.417, "tauc_gap_ev": 2.226, "bulk_modulus_gpa": 16.558, "shear_modulus_gpa": 7.762, "electronic_dielectric_constant": 5.824, "hse06_gap_between_levels_at_gamma_ev": 1.282, "failures": [], "structure_from_the_learned_potential": {"cubic_cell_side_angstrom": 14.11, "positions_angstrom": {"Ge": [[4.241, 5.326, 11.719], [3.72, 8.897, 11.014], [7.778, 3.378, 11.666], [12.725, 10.257, 5.15], [8.865, 5.913, 4.24], [2.352, 2.252, 8.884], [5.382, 13.39, 11.436], [13.524, 13.232, 3.736]], "Se": [[7.645, 5.073, 0.477], [0.341, 8.403, 11.456], [10.786, 4.464, 3.473], [12.712, 7.144, 1.581], [10.602, 13.095, 1.298], [7.017, 4.695, 7.242], [11.114, 7.972, 4.906], [13.85, 5.79, 5.041], [10.021, 14.103, 8.101], [4.11, 11.217, 12.08], [4.721, 11.141, 3.358], [13.695, 4.911, 10.229], [3.478, 4.4, 5.242], [3.671, 4.497, 9.323], [1.82, 11.042, 0.829], [0.683, 4.189, 2.222], [7.875, 10.378, 7.443], [6.562, 8.632, 13.539], [3.093, 0.669, 10.857], [6.292, 12.881, 9.266], [3.897, 10.821, 7.247], [10.261, 3.261, 10.111], [4.007, 1.216, 7.363], [12.438, 11.424, 12.047], [1.58, 3.451, 12.84], [10.626, 6.133, 12.718], [11.779, 2.375, 13.655], [5.128, 3.123, 13.091], [1.565, 12.106, 4.476], [2.357, 6.873, 0.149], [9.272, 7.576, 9.468], [12.89, 2.568, 7.455], [6.988, 3.941, 3.878], [7.629, 13.217, 3.995], [3.377, 0.202, 0.271], [6.655, 5.595, 10.802], [12.931, 10.737, 2.684], [5.908, 8.917, 9.677], [1.258, 11.637, 9.722], [8.178, 9.873, 2.946], [6.783, 12.321, 0.377], [10.5, 11.376, 5.31], [1.559, 8.335, 7.565], [10.87, 5.512, 7.526], [14.013, 0.501, 1.688], [5.669, 7.279, 5.022], [6.685, 2.136, 9.857], [4.652, 0.943, 3.881], [1.773, 8.468, 3.664], [1.102, 1.785, 4.98], [12.249, 9.991, 8.68], [12.912, 0.671, 10.619], [10.652, 0.993, 4.642], [10.296, 9.599, 0.174], [13.22, 13.311, 7.012], [8.979, 11.031, 11.086], [8.655, 1.822, 1.654], [9.318, 0.427, 12.15]], "Si": [[3.279, 7.984, 2.008], [5.35, 7.146, 2.739], [4.325, 3.647, 1.146], [2.6, 9.894, 8.959], [3.338, 2.07, 5.38], [12.054, 4.11, 8.869], [8.221, 9.551, 9.575], [11.072, 13.37, 6.162], [3.48, 1.668, 2.061], [8.734, 6.643, 1.816], [12.419, 6.836, 6.46], [1.239, 1.983, 2.696], [5.653, 5.037, 5.439], [10.615, 7.352, 0.553], [12.177, 0.631, 8.44], [5.83, 10.836, 8.402], [6.806, 11.632, 2.567], [12.118, 6.246, 3.582], [1.087, 10.56, 2.932], [5.422, 10.576, 13.869], [11.138, 1.713, 11.578], [3.848, 10.188, 1.425], [3.199, 1.819, 12.8], [2.259, 4.636, 0.657], [10.108, 0.917, 0.159], [10.735, 9.85, 12.072], [10.944, 7.712, 11.066], [13.653, 10.347, 10.474], [6.005, 4.979, 2.047], [13.04, 7.122, 10.139], [9.423, 0.076, 2.945], [5.917, 4.141, 9.165], [7.126, 8.294, 1.668], [13.462, 8.125, 8.108]]}}, "structure_relaxed_by_dft": {"cubic_cell_side_angstrom": 14.115, "positions_angstrom": {"Ge": [[3.542, 5.692, 11.105], [3.227, 8.273, 10.995], [7.19, 3.914, 11.615], [12.687, 10.278, 5.202], [8.896, 5.902, 4.217], [2.197, 2.18, 8.85], [5.493, 13.532, 11.409], [13.586, 13.247, 3.831]], "Se": [[7.773, 5.18, 0.437], [0.642, 8.186, 11.399], [10.82, 4.524, 3.259], [12.831, 7.348, 1.754], [10.521, 13.12, 1.315], [6.801, 4.265, 7.085], [11.064, 7.989, 4.952], [13.813, 5.777, 5.111], [9.863, 14.073, 8.051], [4.162, 11.527, 12.106], [4.763, 11.059, 3.387], [13.709, 4.763, 10.135], [3.477, 4.35, 4.929], [3.25, 4.555, 8.712], [1.846, 11.137, 0.878], [0.699, 4.265, 2.18], [8.048, 10.201, 7.69], [6.613, 8.844, 13.626], [3.11, 0.662, 10.866], [6.094, 12.995, 9.053], [4.293, 10.112, 7.366], [10.152, 3.392, 10.183], [3.888, 1.197, 7.302], [12.992, 11.176, 12.275], [1.539, 3.35, 12.915], [11.181, 6.083, 12.936], [11.779, 2.284, 13.64], [5.292, 2.893, 13.231], [1.586, 12.047, 4.577], [2.471, 6.873, 0.072], [9.193, 7.404, 10.211], [12.709, 2.544, 7.432], [7.063, 3.995, 3.757], [7.627, 13.278, 4.078], [3.338, 0.222, 0.286], [6.029, 5.871, 10.409], [12.954, 10.808, 2.731], [6.265, 9.476, 10.557], [1.592, 11.345, 9.544], [8.236, 9.937, 3.005], [6.78, 12.498, 0.501], [10.454, 11.401, 5.243], [1.484, 8.228, 7.234], [10.741, 5.601, 7.603], [13.984, 0.509, 1.738], [5.662, 7.253, 5.004], [6.38, 2.344, 9.889], [4.568, 0.848, 3.851], [1.845, 8.454, 3.598], [1.031, 1.83, 4.951], [12.397, 9.914, 8.797], [12.676, 0.572, 10.626], [10.673, 1.022, 4.642], [10.324, 9.602, 0.144], [13.127, 13.303, 7.053], [9.659, 11.113, 10.926], [8.657, 1.891, 1.706], [9.087, 0.594, 12.201]], "Si": [[3.34, 8.03, 1.915], [5.394, 7.202, 2.713], [4.376, 3.652, 1.112], [2.723, 9.358, 8.872], [3.282, 2.045, 5.318], [11.91, 4.09, 8.87], [8.424, 9.511, 9.844], [10.994, 13.376, 6.145], [3.465, 1.698, 2.048], [8.802, 6.743, 1.831], [12.332, 6.814, 6.501], [1.21, 2.049, 2.664], [5.625, 4.989, 5.297], [10.782, 7.411, 0.653], [12.004, 0.61, 8.443], [6.04, 10.778, 8.695], [6.835, 11.69, 2.629], [12.141, 6.288, 3.62], [1.112, 10.574, 2.957], [5.408, 10.815, 13.855], [10.971, 1.755, 11.576], [3.88, 10.266, 1.394], [3.256, 1.84, 12.786], [2.311, 4.63, 0.599], [10.028, 0.938, 0.16], [11.11, 9.828, 12.138], [11.218, 7.639, 11.25], [13.983, 10.243, 10.461], [6.056, 5.048, 1.944], [13.182, 6.985, 10.098], [9.394, 0.122, 2.979], [5.491, 4.174, 8.945], [7.176, 8.395, 1.698], [13.514, 8.043, 8.076]]}}, "run_times": ["melt and quench on a learned NEP in LAMMPS, and an anneal on PET-MAD-S 1.6, 6 runs (100 atoms): 715 to 956 s each on 4 vCPUs (AMD EPYC, Intel Xeon).", "r²SCAN+rVV10 relaxation in VASP, 6 runs (100 atoms): 262 to 1,156 s each on 16 vCPUs (AMD EPYC, Intel Xeon).", "r²SCAN response to a field in VASP, 4 runs (100 atoms): 815 to 1,867 s each on 16 vCPUs (AMD EPYC, Intel Xeon).", "r²SCAN+rVV10 force constants in VASP, 4 runs (100 atoms): 416 to 834 s each on 16 vCPUs (AMD EPYC, Intel Xeon).", "r²SCAN+rVV10 elastic constants in VASP, 6 runs (100 atoms): 654 to 1,054 s each on 16 vCPUs (AMD EPYC, Intel Xeon).", "HSE06 levels in VASP, 4 runs (100 atoms): 134 to 225 s each on 16 vCPUs (AMD EPYC, Intel Xeon).", "r²SCAN optical spectrum in VASP, 4 runs (100 atoms): 336 to 413 s each on 16 vCPUs (Intel Xeon)."]}